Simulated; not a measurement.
{"conductor": "RuSi (CsCl type)", "space_group": "Pm-3m (221)", "shape": "a free-standing wire along [110]", "atoms_in_the_bare_cut's_repeat": "Ru3Si3", "nominal_diameter_nm_at_r²SCAN's_lattice": 0.48, "series": ["The wires of RuSi (CsCl type) along [110]"], "about": "The ballistic conductance counts the channels that are open along the current, with the atoms at rest. It's the most that this perfect periodic structure could pass, with ideal contacts, and isn't a resistivity: a real line conducts far less once it's longer than a mean free path, and roughness can scatter its surface's states most.", "method": "Plane-wave PAW DFT in VASP, in r²SCAN, PBEsol, RPBE and PBEsol+SOC, at 450 eV, with the datasets Si and Ru_pv, about 11 Å of vacuum and no dipole correction. The structure is r²SCAN's, and in PBEsol and RPBE it's scaled evenly to that method's own bulk volume, without being relaxed again. PBEsol+SOC adds spin–orbit coupling to PBEsol's converged potential, without further self-consistency. The self-consistent run, which gives the work function, has a Gaussian smearing of 0.06 eV, and k-points that span 60 Å or more. In its fixed potential we took the bands and their slopes at 76 k-points in r²SCAN, on a mesh that is 7 times as fine near the Fermi level. Our own script then continued each level linearly across its cell of that mesh, found the chemical potential at 300 K, and averaged the number of open channels over the electrons' energies. The bulk's values are calculated likewise, along the same direction. The nominal diameter and cross-section are those of a cylinder that holds the conductor's atoms at the bulk's mean volume for an atom. The excess energy is at 0 K, over as much of the bulk crystal as its atoms make. 1 fΩ m² is 10⁻¹⁵ Ω m², and one quantum is 77.5 µS.", "structure_found_by": "Of the round cuts of about this diameter through the crystal, we took the one that breaks the fewest bonds for its girth and keeps near the formula, by a count of bonds and not by DFT. It keeps r²SCAN's bulk lattice along its axis, in the shortest repeat. PBEsol relaxed all its atoms, both as cut and from a shaken start with no symmetry. The shaken one ended no lower, to within 4 meV, so r²SCAN then relaxed the other. Longer repeats and other packings weren't searched, so it needn't be the lowest form, and a real wire might reconstruct or break up. r²SCAN's relaxation has 0.1 eV of smearing, and k-points that span 80 Å or more. With those it also tried a start with parallel moments and one with mixed signs. No moment of 0.1 μB stayed that lowers the cell by 3 meV, so the final runs start with no spin. r²SCAN was also searched again with its final run's settings, from parallel and mixed moments, and the lowest settled state is taken if it's over 3 meV lower, in that method alone and with no further relaxation.", "tests": "Our sums gave free electrons' exact conductance within 1% in one, two and three dimensions, but they can miscount at a node or a small gap, usually upwards, unless the mesh there is very fine. Several metals' bulk conductances are within about 1% of those that a second code, our DFT code, gave by another method, and CoSi's and CuAl2's within 3%. A finer mesh moved most tested bulks' by at most about 1%. In six wires, of Cu, Ru, Mo, NiAl, CoSi and NbAs, a cutoff of 600 eV, 5 Å more vacuum or denser k-points in the self-consistent run moved r²SCAN's conductance by at most 1.3%, its excess energy by 0.2% and its work function by 0.09 eV (2%). Two other settings matter more. ", "lab_check": "The conductance hasn't been checked against measurements. The work functions missed our check, on 24 clean faces of ten elements, in films of 1.5 nm or more, against Derry, Kern and Worth's recommended values (as arXiv:1902.07811 quotes them). On average r²SCAN's were 0.28 eV (5.9%) off, PBEsol's 0.20 eV (4.2%) and RPBE's 0.41 eV (8.7%), mostly too low, where our mark was 5%. Their changes between faces were 38 to 43% off, against a mark of 35%, though about 89% had the right sign.", "doubts": ["Some of these results are doubtful; see the notes after them."], "results": {"r²SCAN": {"ballistic_conductance_along": {"[110]": {"in_quanta_of_2e2_over_h": 0.388, "per_area_of_the_cross_section_per_fOhm_m2": 0.167, "the_bulk's_per_fOhm_m2": 0.431, "over_the_bulk's": 0.387, "quanta_with_the_chemical_potential_shifted_by_eV": {"-0.2": 2.55, "-0.1": 1.06, "+0.1": 1.35, "+0.2": 1.01}, "conductivity_over_the_bulk's_if_all_states_had_one_lifetime": 0.0774}}, "gap_eV": 0.09, "density_of_states_at_the_chemical_potential_per_eV_and_atom_of_the_conductor": 0.242, "the_bulk's_density_of_states": 0.118, "work_function_eV": 4.4, "excess_energy_eV_per_atom": 1.614, "excess_energy_per_nominal_surface_J_m2": 2.5}, "PBEsol": {"lengths_scaled_by": 0.9982, "ballistic_conductance_along": {"[110]": {"in_quanta_of_2e2_over_h": 0.313, "per_area_of_the_cross_section_per_fOhm_m2": 0.135, "the_bulk's_per_fOhm_m2": 0.451, "over_the_bulk's": 0.299, "quanta_with_the_chemical_potential_shifted_by_eV": {"-0.2": 2.91, "-0.1": 1.57, "+0.1": 1.06, "+0.2": 1.3}, "conductivity_over_the_bulk's_if_all_states_had_one_lifetime": 0.0538}}, "gap_eV": 0.11, "density_of_states_at_the_chemical_potential_per_eV_and_atom_of_the_conductor": 0.245, "the_bulk's_density_of_states": 0.129, "work_function_eV": 4.47, "excess_energy_eV_per_atom": 1.77, "excess_energy_per_nominal_surface_J_m2": 2.75}, "RPBE": {"lengths_scaled_by": 1.011, "ballistic_conductance_along": {"[110]": {"in_quanta_of_2e2_over_h": 0.315, "per_area_of_the_cross_section_per_fOhm_m2": 0.132, "the_bulk's_per_fOhm_m2": 0.441, "over_the_bulk's": 0.3, "quanta_with_the_chemical_potential_shifted_by_eV": {"-0.2": 2.9, "-0.1": 1.46, "+0.1": 1.15, "+0.2": 1.29}, "conductivity_over_the_bulk's_if_all_states_had_one_lifetime": 0.0559}}, "gap_eV": 0.11, "density_of_states_at_the_chemical_potential_per_eV_and_atom_of_the_conductor": 0.239, "the_bulk's_density_of_states": 0.135, "work_function_eV": 4.3, "excess_energy_eV_per_atom": 1.375, "excess_energy_per_nominal_surface_J_m2": 2.08}, "PBEsol+SOC": {"lengths_scaled_by": 0.9982, "ballistic_conductance_along": {"[110]": {"in_quanta_of_2e2_over_h": 0.44, "per_area_of_the_cross_section_per_fOhm_m2": 0.19, "the_bulk's_per_fOhm_m2": 0.431, "over_the_bulk's": 0.441, "quanta_with_the_chemical_potential_shifted_by_eV": {"-0.2": 2.65, "-0.1": 1.81, "+0.1": 1.0, "+0.2": 1.34}, "conductivity_over_the_bulk's_if_all_states_had_one_lifetime": 0.0913}}, "gap_eV": 0.08, "density_of_states_at_the_chemical_potential_per_eV_and_atom_of_the_conductor": 0.298, "the_bulk's_density_of_states": 0.129}}, "agreement_on_the_conductance_per_area": {"[110]": {"range_across_methods_as_percent_of_their_mean": 37, "it_is": "below the bulk's in every method"}}, "inside_the_wire": {"about": "In r²SCAN. The shares of the conductance along [110] weigh each state by its projections on the atoms' spheres, which favour d orbitals.", "a_bond_joins_atoms_of_the_ideal_cut_within_A": 3.03, "percent_of_the_bulk's_bonds_lost": 57, "mean_change_in_a_bond's_length_percent": -5.6, "widest_distance_across_between_nuclei_A": 3.7, "percent_of_atoms_that_lost_a_bond": 100, "percent_of_the_conductance_on_those": 100}, "structure_in_r²SCAN": {"repeat_A": [[4.1235, 0.0, 0.0]], "currents'_directions": {"[110]": [1.0, 0.0, 0.0]}, "atoms_A": [["Si", 2.062, 3.256, 7.504], ["Ru", 0.0, 3.197, 5.949], ["Si", 0.0, 5.131, 7.33], ["Ru", 2.062, 5.206, 6.194], ["Si", 2.062, 3.296, 4.905], ["Ru", 0.0, 3.315, 8.647]]}, "notes_on_the_results": {"doubts": ["In r²SCAN, PBEsol, RPBE and PBEsol+SOC it has a gap, so only thermal carriers conduct, and their number is very unsure, as these functionals usually underestimate gaps. The work function is then counted from within that gap."]}, "run_times": ["r²SCAN relaxation of a bulk crystal, in VASP, 2 runs (2 atoms): 12 to 34 s each on 16 vCPUs (AMD EPYC).", "r²SCAN bands of a bulk crystal, in VASP (2 atoms): 191 s on 16 vCPUs (AMD EPYC).", "PBEsol relaxation of a bulk crystal, in VASP, 2 runs (2 atoms): 7 to 14 s each on 16 vCPUs (Intel Xeon).", "PBEsol bands of a bulk crystal, in VASP (2 atoms): 105 s on 16 vCPUs (Intel Xeon).", "RPBE relaxation of a bulk crystal, in VASP, 2 runs (2 atoms): 9 to 11 s each on 16 vCPUs (AMD EPYC).", "RPBE bands of a bulk crystal, in VASP (2 atoms): 84 s on 16 vCPUs (Intel Xeon).", "PBEsol bands with spin–orbit coupling of a bulk crystal, in VASP (2 atoms): 659 s on 16 vCPUs (AMD EPYC).", "PBEsol relaxation of a wire, in VASP, 2 runs (6 atoms): 64 to 107 s each on 16 vCPUs (AMD EPYC).", "r²SCAN relaxation of a wire, in VASP (6 atoms): 204 s on 16 vCPUs (AMD EPYC).", "r²SCAN single point of a wire, in VASP, 4 runs (6 atoms): 245 to 804 s each on 16 vCPUs (AMD EPYC, Intel Xeon).", "r²SCAN bands of a wire, in VASP (6 atoms): 618 s on 16 vCPUs (AMD EPYC).", "r²SCAN single point of a bulk crystal, in VASP (2 atoms): 142 s on 16 vCPUs (AMD EPYC).", "PBEsol bands of a wire, in VASP (6 atoms): 145 s on 16 vCPUs (Intel Xeon).", "PBEsol single point of a bulk crystal, in VASP (2 atoms): 26 s on 16 vCPUs (AMD EPYC).", "RPBE bands of a wire, in VASP (6 atoms): 164 s on 16 vCPUs (AMD EPYC).", "RPBE single point of a bulk crystal, in VASP (2 atoms): 39 s on 16 vCPUs (AMD EPYC).", "PBEsol bands with spin–orbit coupling of a wire, in VASP (6 atoms): 526 s on 16 vCPUs (AMD EPYC)."]}